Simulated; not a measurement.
{"formula": "Sc5Ga3", "space_group": "P6_3/mcm", "property": "relaxed structure and ground state", "method": {"name": "PBE", "program": "VASP 6.6.1", "in_general": "The crystal is relaxed with density functional theory in VASP, a plane-wave PAW code, using PBE, a GGA functional, with spin. DFT starts from a learned potential's guess (PET-MAD or PET-OMat) where that lies near the starting structure, and from the starting structure too where the guess goes far. A few collinear magnetic orders are tried wherever a moment survives, and the relaxation keeps the starting symmetry unless such an order lowers it. All this is at 0 K, for perfectly ordered crystals, without zero-point energy, spin–orbit coupling, a Hubbard U or long-range dispersion forces. VASP gives the energies, forces and stresses, and our own optimiser moves the atoms and the cell, with the stress corrected for the finite cutoff."}, "values": {"volume_Å3_per_atom": 21.17, "density_g_per_cm3": 4.25, "formation_energy_eV_per_atom": -0.524, "band_gap_eV": 0.0, "magnetic_order": "none"}, "structure": {"cell": {"a": 8.109, "c": 5.948}, "sites": [["Sc", "4d", "1/3", "2/3", 0], ["Sc", "6g", 0.2416, 0, 0.25], ["Ga", "6g", 0.6009, 0, 0.25]], "relaxed_in": "PBE", "starting_structure": "a calculated one from the Materials Project", "before_relaxation": {"space_group": "P6_3/mcm", "cell": {"a": 8.092, "c": 5.948}, "sites": [["Sc", "4d", "1/3", "2/3", 0], ["Sc", "6g", 0.2447, 0, 0.25], ["Ga", "6g", 0.603, 0, 0.25]]}}, "notes_on_the_results": {"notes": ["Relaxed Sc₅Ga₃: space group P6_3/mcm, 16 atoms in the primitive cell, 21.17 Å³ per atom, 4.25 g/cm³", "Neighbours: Sc1 has 6 Ga at 2.89 Å and 8 Sc (2 at 2.97 and 6 at 3.48 Å). Sc2 has 5 Ga (2 at 2.82, 1 at 2.91 and 2 at 3.24 Å) and 10 Sc (2 at 3.39, 4 at 3.48 and 4 at 3.56 Å). Ga has 9 Sc at 2.82 to 3.24 Å. The shortest Ga–Ga distance is 3.39 Å.", "Formation energy: −0.524 eV per atom, from hcp Sc (space group P6_3/mmc) and α-Ga (space group Cmce).", "Magnetism: no moments. No lower state came from starting with parallel or opposed spins.", "Band gap (PBE): none, so it is a metal. The density of states at the Fermi level, averaged over about 0.1 eV, is 1.29 per eV per atom."]}, "run_times": {"this_calculation": ["The learned potential PET-MAD, first guess at the structure, which DFT may not use (16 atoms): 12 s on 4 vCPUs (Intel Xeon).", "VASP, PBE single point, 10 runs: from 75 s (16 atoms, 96 k-points, light settings) to 25 min (32 atoms, 48 k-points, spin-polarised, light settings) on 32 vCPUs, summing to 43 min.", "The learned potential PET-OMat, finite-difference Hessian to precondition DFT's relaxation (16 atoms): 10 s on 4 vCPUs (AMD EPYC).", "VASP, PBE relaxation (16 atoms, 80 k-points, 3 steps): 2.1 min on 32 vCPUs (AMD EPYC).", "VASP, PBE single point with band energies (16 atoms, 175 k-points, bands at 64 k-points): 4.5 min on 32 vCPUs (Intel Xeon).", "Together these used 26 vCPU-hours."]}}